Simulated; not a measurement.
{"formula": "Rb2MnBrCl5", "space_group": "I4mm", "property": "magnetic ground state among collinear orders", "method": {"name": "r²SCAN+U+rVV10 (U = 1.7 eV on Mn)", "program": "dft", "known_error": "On oxides and halides with a U in our tests, it told rightly whether a magnet has a net moment or is an antiferromagnet in 158 of 184, missed measured ordered moments by 0.3 μB on average, and gave an order to 10 of 11 that really have none. Its competing phases and elements may have used any of our builds. Put on one zero, their energies agreed within 0.13 meV per atom in nine of ten, but about one magnetic run in fifty ended in another state."}, "notes": ["The moments are spins alone, and a site's is that within a sphere whose radius is about 0.4 of its atom's shortest bond.", "A label such as Cl1 counts that element's sites, in the structure's order.", "In our tests on five chlorides and bromides, the gap in r²SCAN with a U was up to 1.5 eV too narrow."], "caution": "Some of these results are doubtful; see the notes after them.", "values": {"magnetic_order": "antiferromagnetic", "kind_of_order_is_decided_in_this_method": true, "net_moment_μB_per_formula_unit": 0.0, "site_moments_μB": {"Mn": [3.22, -3.22], "Br": [0.09, -0.09], "Cl1": [0.04, -0.04], "Cl2": [0.05, -0.05]}, "list_of_orders": [{"order": "the ground state's order (spins opposed in all of the Mn–Mn pairs at 6.96 Å and none at 7.00 Å)", "energy_meV_per_magnetic_atom": -5.5}, {"order": "spins opposed in half of the Mn–Mn pairs at 6.96 Å and half at 7.00 Å", "energy_meV_per_magnetic_atom": -3.7}, {"order": "spins opposed in half of the Mn–Mn pairs at 6.96 Å and all at 7.00 Å", "energy_meV_per_magnetic_atom": -3.7}, {"order": "parallel spins", "energy_meV_per_magnetic_atom": 0}]}, "structure": {"cell": {"a": 7.002, "c": 9.784}, "sites": [["Rb", "4b", 0, 0.5, 0], ["Mn", "2a", 0, 0, 0.2479], ["Br", "2a", 0, 0, 0.4996], ["Cl", "2a", 0, 0, 0.0123], ["Cl", "8c", 0.2316, 0.2316, 0.2504]], "relaxed_in": "r²SCAN+U+rVV10 (U = 1.7 eV on Mn)", "starting_structure": "a calculated one from the Alexandria database"}, "ground_state": {"method": "r²SCAN+U+rVV10", "program": "dft", "energy_above_hull_meV_per_atom": 21}, "notes_on_the_results": {"notes": ["By their coarse meshes of k-points, the list's energies can be several meV off.", "Spins are opposed in all of the Mn–Mn pairs at 6.96 Å and in none at 7.00 Å. The spins form alternating (001) layers, 4.9 Å apart. With its spins parallel, the net moment is 3.00 μB per formula unit, which counts the spin outside the spheres too.", "This is the lowest state found from four collinear starts. The list's distances and energies, per Mn, are from rougher runs with fewer k-points, on the structure relaxed from parallel spins. With the full k-points, and relaxed only where that promised a gain, this state lies 5.5 meV per Mn below parallel spins. Relaxing this order promised next to no gain, so its structure is the one to which the parallel start relaxed."]}}